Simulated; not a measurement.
{"material": "amorphous Hf₅₃Ta₂₅Si₂₂ oxide", "nominal_atomic_percent": {"Hf": 16.96, "O": 68.0, "Si": 7.04, "Ta": 8.0}, "how_its_cells_were_made": "The learned potential PET-MAD-S 1.6 cooled 6 melts of about 100 atoms (starting temperature 4300 to 4500 K) at 94 to 99 K/ps, with its pressure corrected to DFT's, to 45% of their starting temperature, and then to 300 K in a few ps. VASP, in r²SCAN+rVV10 without spin, then relaxed each glass's atoms and volume at 0 K. Springs kept the hot anions from pairing. So fast a quench leaves more disorder than a real glass has, and the composition may really crystallise or unmix.", "cell": "Number 4 of 6. One cell's values scatter about the glass's.", "atoms_in_the_cell": {"Hf": 17, "O": 68, "Si": 7, "Ta": 8}, "structure": {"method": "A learned potential's quench, last relaxed in r²SCAN+rVV10 by our DFT code.", "cubic_cell_side_angstrom": 10.962, "positions_angstrom": {"Hf": [[9.91, 8.16, 3.17], [8.04, 4.07, 8.69], [0.73, 2.32, 5.66], [7.92, 3.39, 5.49], [4.75, 7.95, 4.16], [3.04, 5.56, 9.24], [6.6, 0.08, 3.66], [3.35, 10.66, 6.08], [0.46, 2.8, 10.32], [7.91, 10.08, 8.57], [7.71, 8.19, 5.57], [10.2, 4.05, 3.28], [7.49, 5.76, 2.98], [4.48, 6.2, 1.24], [5.37, 5.08, 6.16], [1.23, 5.8, 1.48], [9.16, 5.28, 0.34]], "O": [[1.42, 1.99, 0.92], [7.85, 1.22, 5.0], [3.29, 9.35, 4.64], [6.54, 0.51, 7.94], [1.54, 1.14, 9.47], [7.61, 3.76, 10.75], [9.66, 6.05, 2.33], [4.07, 1.3, 7.64], [3.93, 10.44, 10.62], [10.95, 4.2, 1.09], [1.22, 9.79, 1.01], [4.7, 5.08, 10.4], [0.76, 7.67, 2.02], [2.37, 0.29, 2.79], [0.65, 2.33, 3.45], [7.97, 0.73, 2.32], [6.34, 1.67, 0.37], [0.55, 9.27, 3.87], [3.74, 6.58, 5.23], [9.89, 2.99, 5.03], [7.41, 4.83, 6.88], [8.53, 3.59, 2.15], [0.89, 8.79, 6.93], [3.07, 5.47, 2.67], [2.53, 7.32, 8.45], [5.56, 1.74, 3.32], [5.36, 4.15, 1.61], [5.19, 0.41, 5.63], [10.26, 6.86, 7.73], [1.14, 6.52, 5.7], [0.83, 5.24, 3.47], [3.5, 8.16, 2.42], [10.17, 0.66, 6.15], [9.33, 8.6, 9.64], [7.82, 8.03, 7.75], [8.81, 9.95, 4.13], [6.21, 9.27, 4.7], [2.92, 9.97, 8.01], [6.43, 4.25, 4.19], [4.22, 5.13, 7.69], [8.0, 7.57, 3.63], [4.01, 4.15, 4.87], [1.75, 4.17, 9.67], [8.62, 2.55, 7.4], [2.06, 0.92, 5.51], [5.98, 2.79, 6.29], [6.88, 9.95, 10.29], [8.22, 10.04, 6.51], [0.22, 2.32, 7.69], [1.72, 3.98, 5.78], [9.81, 7.79, 5.38], [8.39, 6.04, 9.41], [8.78, 4.97, 4.44], [4.01, 2.25, 10.22], [5.18, 7.8, 0.19], [3.11, 2.74, 2.74], [7.45, 6.0, 1.04], [6.18, 6.89, 5.61], [9.42, 0.37, 8.69], [0.94, 9.1, 9.56], [2.68, 6.38, 0.23], [5.71, 9.97, 2.19], [9.53, 9.0, 1.39], [9.65, 1.7, 0.12], [9.84, 3.96, 9.64], [6.16, 3.3, 8.83], [10.78, 6.65, 10.9], [5.58, 6.61, 2.9]], "Si": [[0.06, 7.48, 6.41], [1.82, 8.74, 8.29], [8.88, 0.01, 5.37], [5.6, 1.36, 6.93], [9.84, 1.46, 7.61], [1.83, 1.78, 2.43], [9.0, 7.33, 8.65]], "Ta": [[10.9, 8.57, 0.17], [3.27, 0.75, 9.35], [5.44, 9.58, 0.4], [5.57, 3.3, 10.57], [8.13, 2.05, 1.04], [4.78, 3.38, 3.26], [2.33, 5.38, 4.7], [1.99, 9.39, 2.71]]}}, "density": {"method": "The volume that VASP's r²SCAN+rVV10 gave after the learned potential's quench.", "known_error": "It was 4% from the measured density (root mean square) in 45 oxide glasses and dense films.", "g_per_cm3": 7.27}, "thermal_conductivity": {"method": "Calculated by the harmonic theory of Allen and Feldman, in r²SCAN+rVV10 without spin, by our plane-wave PAW DFT code. That relaxed the cell's atoms again at its volume, to 0.003 eV/Å, and found its force constants by perturbation theory, at 500 eV and Γ. They were interpolated to 4×4×4 wavevectors, with the long-ranged forces of the Born charges. A mode's diffusivity sums its couplings to the others by the heat flux, and we gave that sum's delta function a Gaussian's standard deviation of 1.2 meV, which is four spacings of the lower half of the modes. The modes have Bose–Einstein statistics, and the structure is frozen at every temperature. Anharmonicity, the long free paths of sound waves, any electrons' heat and a film's interfaces are left out.", "known_error": "It usually reads low, and it failed its check on films. For about 55 bulk oxide glasses at room temperature, it gave a median 0.8 of the measured value, and 0.65 to 1.1 for eight in ten. About a quarter of those were measured as diffusivities, which we multiplied by our own heat capacities. For 19 oxide and nitride films the median was 0.8 too, but that range was 0.5 to 1.6, and it predicted the changes between one laboratory's films no better than assuming none. In–Zn and In–Ga–Zn oxides read 0.45 to 0.75, and no oxide of Hf or Zr could be checked. Other temperatures are nearly unchecked, and the cold values can be much lower still, as Si₃N₄'s was at 100 K.", "at_300_k_w_per_m_k": 0.661, "along_x_y_and_z_at_300_k_w_per_m_k": [0.699, 0.599, 0.686], "by_temperature_w_per_m_k": {"100 K": 0.347, "150 K": 0.465, "200 K": 0.55, "250 K": 0.613, "300 K": 0.661, "400 K": 0.725, "500 K": 0.763, "600 K": 0.787}}, "dielectric_response": {"method": "Perturbation theory in r²SCAN+rVV10 by our DFT code, on a shifted 2×2×2 mesh, with the ions' part from the harmonic modes at Γ. One soft mode can dominate that part in a cell.", "known_error": "These weren't themselves checked against measurements. In 356 oxide cells both constants were a median 2% above those of a method in VASP, whose static constant erred by about 25% against measured oxides. That one was 1.6 to 1.8 times too high for five of nine films with much La or Zr, and only 0.4 to 0.6 of the four highest measured constants, those of Nb₂O₅, SrTa₂O₆, LaLuO₃ and a bismuth borate.", "electronic_dielectric_constant": 3.75, "static_dielectric_constant": 13.1, "mean_born_charges_e": {"Hf": 4.93, "O": -2.24, "Si": 3.68, "Ta": 5.33}}, "run_times": ["r²SCAN+rVV10 relaxation, perturbation theory with a field and Allen–Feldman sums in our DFT code (100 atoms): 803 s on 16 vCPUs (AMD EPYC)."]}